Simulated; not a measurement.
{"conductor": "Al (fcc)", "boundary": "Σ13 (510)[001] symmetric tilt boundary", "disorientation_deg": 22.6, "guest": "Si", "series": ["The resistance that guests add to the Σ13 (510)[001] symmetric tilt boundary of Al (fcc)", "The resistance that Si adds to conductors' grain boundaries"], "method": "Landauer transmission at zero bias between two semi-infinite perfect crystals, from plane-wave PAW DFT in our DFT code, in r²SCAN, PBEsol and LAK (the meta-GGA of Lebeda, Aschebrock and Kümmel), all on one structure. The junction's potential comes from a slab of 126 atoms, with about 15 Å or more of each crystal, k-points that span 38 Å or more, a Gaussian smearing of 0.1 eV and no search for lower electronic states. Each crystal's potential comes from a bulk run of its own. The plane waves fade out smoothly around 300 eV in r²SCAN, 300 eV in PBEsol and 570 eV in LAK. The conductance per area, G, is averaged over the electrons' energies at 300 K, with the atoms at rest, and is summed over 994 inequivalent k-points in r²SCAN, which the program refined. With G₁ and G₂ the perfect crystals' ballistic conductances, the specific resistance is 1/G − (1/G₁ + 1/G₂)/2, a formula that takes the arriving electrons' directions to be randomised. 1 fΩ m² is 10⁻¹⁵ Ω m². Those sizes and methods are of the cell with 2.46 guests per nm². The clean boundary has the same cutoffs, in its own repeat.", "structure_found_by": "The clean boundary is flat, ordered and at 0 K. 1,780 trials on interatomic potentials, ranked by the learned potential PET-MAD, proposed its forms. r²SCAN relaxed the best in a periodic bicrystal, whose boundaries are about 14 Å apart, and this is the lowest that ended soundly, or the simplest that ties with it. It was then set between two perfect crystals at r²SCAN's lattice, which were held at the offset of that bicrystal's grains, and r²SCAN relaxed the 20 Å between them again, in a slab with about 7 Å or more of each. At 0.82 guests per nm², a learned potential proposed the guest's sites, r²SCAN relaxed 7 of them, and the lowest sound one was taken. Each denser cell starts from that site in a smaller repeat, with no new search, so it needn't be the lowest form at its coverage, and whether it would form wasn't calculated. Every cell was relaxed as a bicrystal with guests at one of its two boundaries, whose grains could part and slide, and then between perfect crystals as the clean one was. The guests are an ordered array, and not a random one. The dilute guest had no moment over 0.1 μB, so no cell has spin.", "tests": "On 15 ordered grain boundaries in 11 conductors, 25 Å of each crystal in the slab changed the resistance by at most 0.5%. Relaxing a region about 10 Å thicker around each of those boundaries changed its resistance by at most 2%. As a second code, SIESTA with TBtrans repeated 200 of our smaller ordered boundaries in PBEsol, on the same structures and by the same formula. Of those, 95 had a guest, and 183 were drawn at random. It gave no result on 2 more. Our DFT code's whole resistance differed from SIESTA's by a median 1.3%, and by at most 20%. In seven null tests, in which the guest was the host's own atom in a shaken supercell, the resistance came within 1.5% of the clean boundary's, and our margin for a real change is twice that. Without the refined run, what the guests add in the main method moved by a median 0.2% of the clean boundary's resistance, and by at most 3%, in 51 cells of 19 cases. A null test at copper's coherent twin was then 3.6% off, so without that run the margin is 7% at a boundary that reflects under a tenth.", "lab_check": "We found no usable measurement of what a known amount of an impurity adds to a boundary's resistance. On elemental metals' clean boundaries this method missed its lab check, as in earlier studies, since real polycrystals resisted up to several times as much.", "the_dilute_site": {"about": "In r²SCAN, PBEsol and RPBE, on r²SCAN's structures, scaled to each method's lattice, at a fixed length and at 0 K. A negative energy favours the boundary over the guest's lowest site in the bulk. In 20 tests, twice the area moved such an energy by about 0.04 eV on average (3 to 6% of the mean size), and by 0.2 eV at most. The lab check above isn't of these energies.", "sort": "in place of Al", "distance_from_the_boundary's_plane_A": 0.16, "segregation_energy_eV": {"r²SCAN": -0.44, "PBEsol": -0.36, "RPBE": -0.34}}, "by_coverage": [{"guests_per_nm2": 0.82, "guests'_spacing_along_their_rows_and_between_those_A": [10.2, 12.0], "doubts": ["Some of these results are doubtful; see the notes after them."], "results": {"r²SCAN": {"specific_resistance_fOhm_m2": 0.293, "conductance_per_fOhm_m2": 1.021, "perfect_crystal's_ballistic_conductance_per_fOhm_m2": 1.46, "percent_of_channels_reflected": 29.9, "program's_estimate_of_the_k_sum's_error_in_the_conductance_percent": 0.8}, "PBEsol": {"specific_resistance_fOhm_m2": 0.26, "conductance_per_fOhm_m2": 1.096, "perfect_crystal's_ballistic_conductance_per_fOhm_m2": 1.53, "percent_of_channels_reflected": 28.5, "program's_estimate_of_the_k_sum's_error_in_the_conductance_percent": 0.8}, "LAK": {"specific_resistance_fOhm_m2": 0.3, "conductance_per_fOhm_m2": 1.0, "perfect_crystal's_ballistic_conductance_per_fOhm_m2": 1.43, "percent_of_channels_reflected": 30.0, "program's_estimate_of_the_k_sum's_error_in_the_conductance_percent": 0.8}}, "clean_boundary's_specific_resistance_fOhm_m2": {"r²SCAN": 0.298, "PBEsol": 0.268, "LAK": 0.305}, "added_resistance_fOhm_m2": {"r²SCAN": -0.005, "PBEsol": -0.008, "LAK": -0.005}, "added_as_percent_of_the_clean": {"r²SCAN": -2, "PBEsol": -3, "LAK": -2}, "agreement": "The change is within our margin of 3% in some of the methods.", "in_r²SCAN": {"guest's_neighbours_within_1.25_times_its_shortest_bonds_A": {"Al": [2.62, 2.62, 2.62, 2.62, 2.63, 2.63, 2.64, 2.7, 2.81, 2.81]}, "widening_over_the_clean_boundary_A": -0.04, "grains'_slide_from_the_start_A": 0.03, "largest_change_in_a_distance_under_3.5_A_from_the_start_A": 0.11, "guest's_Bader_charge_e": "left out, as the program doubted its basins"}, "notes_on_the_results": {"doubts": ["In r²SCAN and PBEsol and LAK this cell or the clean one lacks the second, refined self-consistent run, so their difference is less sure."]}}, {"guests_per_nm2": 2.46, "guests'_spacing_along_their_rows_and_between_those_A": [4.0, 10.2], "doubts": ["Some of these results are doubtful; see the notes after them."], "results": {"r²SCAN": {"specific_resistance_fOhm_m2": 0.282, "conductance_per_fOhm_m2": 1.033, "perfect_crystal's_ballistic_conductance_per_fOhm_m2": 1.46, "percent_of_channels_reflected": 29.1, "program's_estimate_of_the_k_sum's_error_in_the_conductance_percent": 0.7}, "PBEsol": {"specific_resistance_fOhm_m2": 0.248, "conductance_per_fOhm_m2": 1.109, "perfect_crystal's_ballistic_conductance_per_fOhm_m2": 1.53, "percent_of_channels_reflected": 27.6, "program's_estimate_of_the_k_sum's_error_in_the_conductance_percent": 0.6}, "LAK": {"specific_resistance_fOhm_m2": 0.289, "conductance_per_fOhm_m2": 1.012, "perfect_crystal's_ballistic_conductance_per_fOhm_m2": 1.43, "percent_of_channels_reflected": 29.2, "program's_estimate_of_the_k_sum's_error_in_the_conductance_percent": 0.7}}, "clean_boundary's_specific_resistance_fOhm_m2": {"r²SCAN": 0.298, "PBEsol": 0.268, "LAK": 0.305}, "added_resistance_fOhm_m2": {"r²SCAN": -0.016, "PBEsol": -0.019, "LAK": -0.016}, "added_as_percent_of_the_clean": {"r²SCAN": -5, "PBEsol": -7, "LAK": -5}, "agreement": "All 3 methods with a value have it lower the resistance, by 5% to 7%.", "in_r²SCAN": {"guest's_neighbours_within_1.25_times_its_shortest_bonds_A": {"Al": [2.6, 2.62, 2.62, 2.62, 2.62, 2.62, 2.63, 2.68, 2.81, 2.81]}, "widening_over_the_clean_boundary_A": -0.17, "grains'_slide_from_the_start_A": 0.03, "largest_change_in_a_distance_under_3.5_A_from_the_start_A": 0.13, "guest's_Bader_charge_e": "left out, as the program doubted its basins"}, "notes_on_the_results": {"doubts": ["In r²SCAN and PBEsol and LAK this cell or the clean one lacks the second, refined self-consistent run, so their difference is less sure."]}}], "the_boundary": {"about": "In r²SCAN, for the clean boundary in the periodic bicrystal. A bond joins atoms within 3.41 Å. An atom is disturbed if its neighbours lie, as a root mean square, over a tenth of the shortest bond from their places in either grain.", "lattice_constants_A": [3.995, 3.995, 3.995], "energy_J_m2": 0.67, "excess_volume_A3_per_A2": 0.38, "repeat's_area_A2": 40.7, "the_boundary's_plane_is": "no mirror or glide plane", "disturbed_atoms_per_nm2": 27.0, "net_bonds_missing_per_nm2": 17.2, "shortest_distances_A": {"bicrystal": {"Al–Al": 2.6}, "bulk": {"Al–Al": 2.82}}}, "structure_at_2.46_guests_per_nm2": {"guest's_place_among_the_atoms_between_counted_from_0": 25, "repeat_in_the_plane_A": [[3.9947, 0.0, 0.0], [0.0, 10.1844, 0.0]], "lower_crystal": {"fills_the_heights_below_A": 3.932, "vectors_A": [[-3.9947, 0.0, 0.0], [0.0, -10.1844, 0.0], [1.9973, -1.9585, 0.3917]], "atoms_A": [["Al", 0.996, 6.046, 6.87]]}, "atoms_between_A": [["Al", 2.994, 9.566, 4.14], ["Al", 0.996, 7.598, 4.535], ["Al", 2.994, 5.638, 4.921], ["Al", 0.996, 3.687, 5.31], ["Al", 2.994, 1.732, 5.693], ["Al", 0.996, 9.958, 6.087], ["Al", 2.993, 7.988, 6.484], ["Al", 0.996, 6.024, 6.893], ["Al", 2.993, 4.081, 7.277], ["Al", 0.996, 2.134, 7.67], ["Al", 2.993, 0.177, 8.047], ["Al", 0.996, 8.382, 8.444], ["Al", 2.993, 6.398, 8.854], ["Al", 0.996, 4.461, 9.291], ["Al", 2.993, 2.542, 9.651], ["Al", 0.996, 0.585, 10.012], ["Al", 2.993, 8.787, 10.335], ["Al", 0.996, 6.759, 10.815], ["Al", 2.993, 4.809, 11.346], ["Al", 0.996, 2.977, 11.755], ["Al", 2.993, 1.021, 11.935], ["Al", 0.996, 9.133, 12.245], ["Al", 2.993, 7.13, 12.631], ["Al", 2.993, 3.31, 13.875], ["Al", 0.995, 1.281, 13.894], ["Si", 2.993, 9.493, 13.895], ["Al", 0.995, 5.406, 14.12], ["Al", 2.992, 7.221, 15.209], ["Al", 0.995, 9.191, 15.569], ["Al", 2.992, 1.065, 15.849], ["Al", 0.995, 3.015, 16.027], ["Al", 2.992, 4.852, 16.43], ["Al", 0.995, 6.803, 16.991], ["Al", 2.992, 8.843, 17.483], ["Al", 0.995, 0.645, 17.79], ["Al", 2.992, 2.598, 18.13], ["Al", 0.994, 4.509, 18.508], ["Al", 2.992, 6.448, 18.94], ["Al", 0.994, 8.436, 19.362], ["Al", 2.992, 0.239, 19.756], ["Al", 0.994, 2.192, 20.125], ["Al", 2.992, 4.137, 20.513], ["Al", 0.994, 6.08, 20.903], ["Al", 2.991, 8.045, 21.315], ["Al", 0.994, 10.017, 21.713], ["Al", 2.991, 1.793, 22.102], ["Al", 0.994, 3.746, 22.486], ["Al", 2.991, 5.697, 22.873], ["Al", 0.994, 7.657, 23.264], ["Al", 2.991, 9.627, 23.658]], "upper_crystal": {"fills_the_heights_above_A": 23.864, "vectors_A": [[3.9947, 0.0, 0.0], [0.0, 10.1844, 0.0], [-1.9973, 1.9585, 0.3917]], "atoms_A": [["Al", 2.991, 4.149, 20.535]]}}, "run_times": ["r²SCAN relaxation between two leads, in our DFT code (86 atoms): 11 s on one H200.", "r²SCAN relaxation of a bicrystal and its third vector, in our DFT code, 2 runs (204 atoms): 10 to 13 s each on one H100.", "r²SCAN relaxation between two leads, in our DFT code, 2 runs (86 to 258 atoms): 11 to 14 s each on one H100.", "r²SCAN transmission in our DFT code, 3 runs (126 to 378 atoms): 46 to 335 s each on one H100.", "PBEsol transmission in our DFT code, 3 runs (126 to 378 atoms): 54 to 370 s each on one H100.", "LAK transmission in our DFT code, 3 runs (126 to 378 atoms): 80 to 644 s each on one H100.", "r²SCAN relaxation of a bicrystal and its third vector, in our DFT code, 2 runs (68 atoms): 19 to 87 s each on 16 vCPUs (AMD EPYC, Intel Xeon)."]}